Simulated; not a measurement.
{"formula": "V2AlC", "space_group": "P6_3/mmc", "property": "sound speeds, the Debye temperature, and rough estimates of the thermal conductivity", "method": {"name": "Christoffel's equation for sound, starting from the crystal as relaxed in rVV10", "program": "VASP 6.6.1", "run_in": "rVV10", "by_quantity": ["Debye temperature, longitudinal speed of sound, transverse speed of sound: rVV10, from the elastic constants"], "in_general": "The elastic constants, from strained cells in the ground state's own method, give the speeds and the Debye temperature. Cahill's model gives the conductivity of a glass, and Slack's formula a rough one for the crystal, with no scattering calculated and the anharmonicity guessed from Poisson's ratio. In our test on 51 measured crystals, with r²SCAN's elastic constants, Slack's was typically off by a factor of 2.6, either way. The ground state's own program gives the stresses. Our own scripts fit the elastic constants to them, and apply the published formulas."}, "values": {"longitudinal_sound_speed_of_a_polycrystal_in_km/s": 8.45, "shear_sound_speed_of_a_polycrystal_in_km/s": 5.18, "Debye_mean_of_the_sound_speeds_in_km/s": 5.71, "highest_sound_speed_in_any_direction_in_km/s": 8.69, "lowest_sound_speed_in_any_direction_in_km/s": 4.76, "acoustic_impedance_of_a_polycrystal_in_MRayl": 40.9, "Debye_temperature_from_the_elastic_constants_in_K": 740, "least_lattice_thermal_conductivity_at_300_K_by_Cahill's_model_in_W/(m_K)": 1.45, "lattice_thermal_conductivity_at_300_K_by_Slack's_formula_in_W/(m_K)": null}, "structure": {"cell": {"a": 2.913, "c": 13.165}, "sites": [["V", "4f", "1/3", "2/3", 0.5861], ["Al", "2c", "1/3", "2/3", 0.25], ["C", "2a", 0, 0, 0]], "relaxed_in": "rVV10", "starting_structure": "a calculated one from the Materials Project"}, "notes_on_the_results": {"notes": ["Sound, from the elastic constants by VASP's rVV10: in a polycrystal 8.45 km/s lengthwise and 5.18 in shear, from a bulk modulus of 173 GPa, a shear modulus of 130 GPa and a density of 4.84 g/cm³. Its acoustic impedance is 40.9 MRayl.", "The three waves' speeds in km/s are 8.23, 5.55 and 5.10 along a; 8.18, 5.55 and 5.55 along c. Over all directions they range from 4.76 to 8.69.", "Debye temperature: 740 K, from a mean speed of 5.71 km/s, which is over the single crystal's directions and weights the slowest waves most.", "Cahill's model gives 1.45 W/(m K) at 300 K for the conductivity that its lattice would have as a glass, which is roughly the least that it could have.", "In rVV10 it is a metal, whose electrons carry and scatter heat, so Slack's estimate is left out."]}, "run_times": {"this_calculation": ["The learned potential PET-OMat, finite-difference Hessian to precondition DFT's relaxation, 4 runs (8 atoms): 8 to 9 s each on 4 vCPUs (AMD EPYC), summing to 33 s.", "VASP, rVV10 relaxation in a fixed cell for the elastic constants, 4 runs (8 atoms, 3,174 k-points): from 6.9 min to 52 min (both of those: 3 steps) on 16 vCPUs, summing to 93 min.", "Together these used 25 vCPU-hours."]}}